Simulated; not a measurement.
{"formula": "Co2P3O10", "space_group": "P-1", "property": "magnetic ordering temperature, exchange couplings and magnons", "method": {"name": "r²SCAN+U (U = 2.3 eV on Co) fit to collinear orders' energies, with a classical Monte Carlo", "program": "The DFT code and UppASD 6.0.2", "known_error": "On oxides and fluorides with a U it was mostly too low, and came within a quarter of the measured ordering temperature for 7 of 9 in our first test but only 1 of 11 in a second, where it gave 0.1 to 2 times the measured one, and it was far too high for a ferromagnetic iodide."}, "notes": ["These values belong to the calculated collinear order, which may well not be the real one, and another order would have others.", "The couplings are from the energies of collinear orders, with the relaxed crystal held. 28 runs were made, in cells of up to 60 atoms. The k-meshes have 24 to 48 points.", "The Curie–Weiss temperature is much rougher than an ordering temperature, and can have the wrong sign where couplings compete.", "A coupling's neighbours are the number of such pairs that an atom of its first site has, on average.", "With a U the couplings and magnons may still be too strong. Classical spins order too low, which can hide that in the temperature.", "An element's sites are numbered as they come in the structure.", "The remaining notes are on the crystal's structure and ground state.", "In our tests on oxides, the gap in r²SCAN with a U missed measured ones by 0.5 eV on average, and was about as often too wide as too narrow.", "r²SCAN+U can choose the wrong magnetic order, or give one to a crystal that really has none."], "caution": "Some of these results are doubtful; see the notes after them.", "structure": {"cell": {"a": 7.734, "b": 7.763, "c": 9.861, "alpha": 88.29, "beta": 116.52, "gamma": 118.84}, "sites": [["Co", "2i", 0.2905, 0.284, 0.494], ["Co", "2i", 0.2945, 0.8152, 0.012], ["P", "2i", 0.1693, 0.5459, 0.2444], ["P", "2i", 0.1846, 0.9308, 0.2569], ["P", "2i", 0.2029, 0.0832, 0.7508], ["O", "2i", 0.0664, 0.1141, 0.8246], ["O", "2i", 0.0734, 0.6386, 0.8225], ["O", "2i", 0.0451, 0.8905, 0.627], ["O", "2i", 0.1621, 0.7286, 0.3086], ["O", "2i", 0.333, 0.5145, 0.3848], ["O", "2i", 0.2377, 0.5996, 0.1214], ["O", "2i", 0.2474, 0.9583, 0.1295], ["O", "2i", 0.3137, 0.2719, 0.7015], ["O", "2i", 0.3401, 0.1004, 0.3977], ["O", "2i", 0.3813, 0.0604, 0.898]], "relaxed_in": "r²SCAN+U (U = 2.3 eV on Co)", "starting_structure": "a calculated one from the Materials Project"}, "values": {"neel_temperature_K": 30, "mean_field_temperature_K": 69, "curie_weiss_temperature_K": -49, "model_keeps_the_order": null, "magnon_bandwidth_meV": null, "mean_spins_with_what_they_induce_μB": {"Co1": 3.0, "Co2": 4.0}, "chief_couplings": [{"pair": "Co2–Co2", "distance_Å": 3.2, "neighbours": 1, "spins": "opposed", "J_meV": -5.09}, {"pair": "Co2–Co2", "distance_Å": 4.73, "neighbours": 1, "spins": "opposed", "J_meV": -4.59}, {"pair": "Co1–Co1", "distance_Å": 3.31, "neighbours": 1, "spins": "opposed", "J_meV": 0.66}, {"pair": "Co1–Co1", "distance_Å": 6.82, "neighbours": 1, "spins": "opposed", "J_meV": 0.52}, {"pair": "Co1–Co2", "distance_Å": 4.76, "neighbours": 1, "spins": "parallel", "J_meV": 2.87}, {"pair": "Co1–Co2", "distance_Å": 4.78, "neighbours": 1, "spins": "parallel", "J_meV": -0.31}, {"pair": "Co1–Co2", "distance_Å": 6.04, "neighbours": 1, "spins": "opposed", "J_meV": -1.37}, {"pair": "Co1–Co2", "distance_Å": 6.09, "neighbours": 1, "spins": "opposed", "J_meV": -0.22}, {"pair": "Co1–Co2", "distance_Å": 6.2, "neighbours": 1, "spins": "opposed", "J_meV": -7.06}, {"pair": "Co1–Co2", "distance_Å": 6.2, "neighbours": 1, "spins": "opposed", "J_meV": -1.19}]}, "ground_state": {"method": "r²SCAN+U", "program": "dft", "energy_above_hull_meV_per_atom": 52, "magnetic_order": "antiferromagnetic", "kind_of_order_is_decided_in_this_method": false}, "notes_on_the_results": {"notes": ["They are fitted to E = −Σ J e·e over pairs of unit vectors, so a positive J favours parallel spins. There are 16 couplings, out to 7.0 Å, which take in those of longer bonds. Of the couplings, 6 are too small to tell from none, and taken as none. The fit misses the energies by 0.13 meV per spin, where those energies span 14 meV per spin.", "All of one atom's couplings add up to: Co1 +11.2, Co2 +22.1 meV. In such a sum each counts as positive where it favours this order. In the model, parallel spins lie 14 meV per spin above this order, with the structure held.", "Cooled in UppASD, the model ends in a spiral or canted state, 0.04 meV per spin below this order. That gain is 0.4% of the cooled state's energy. In that state the Co1–Co2 pairs at 6.09 Å that are opposed in this order have a mean cosine of +0.88, and the Co1–Co1 pairs at 6.82 Å that are opposed in this order have a mean cosine of +0.92. The gain is under twice what the fit misses its own energies by, so it doesn't show which state is really lower.", "In a classical Monte Carlo (UppASD) the cooled state orders at 30 K, against 69 K in mean field. That state isn't the collinear order that was calculated, but is nearly level with it and has no net moment either, so its temperatures are taken for the crystal's. In one direction its order has next to no stiffness, since its layers or chains are hardly coupled or since couplings cancel, and a lone layer or chain of such spins never quite orders. So the Monte Carlo's figure is only an estimate: the temperature at which the order spreads across the finite sample that was simulated, or across one of its layers. Whether and where the real crystal orders would depend on its anisotropy and on quantum fluctuations, which are left out.", "With the same couplings, quantum spins that all had one S would have mean-field and Curie–Weiss temperatures (S + 1)/S times as large as these classical ones. But the model's moments differ in size, and if the real spins do too, no such factor holds.", "The remaining notes are on the crystal's structure and ground state.", "The crystal's relaxation moved far from the starting structure.", "Another structure of this formula, one from the Materials Project in space group P2_1/m, lies 26 meV per atom below the crystal."]}, "run_times": {"this_property": ["r²SCAN+U single point, 28 runs (spin-polarised): from 27 s (30 atoms, 48 k-points) to 78 s (60 atoms, 24 k-points) on 16 vCPUs (AMD EPYC), summing to 22 min.", "UppASD, classical Heisenberg Monte Carlo temperature scan with the model's ground state (4 spins and 16 couplings per cell, supercells of some thousands of spins): 37 s on 16 vCPUs (Intel Xeon).", "Together these used 5.9 vCPU-hours."]}}